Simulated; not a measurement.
{"formula": "Ba2TmNbO6", "space_group": "Fm-3m", "property": "shifts of the vibrations at Γ with pressure", "method": {"name": "harmonic modes at Γ, from force constants by perturbation theory in r²SCAN, in cells with 2% less and more volume, with the shape and atoms relaxed", "program": "Our DFT code, with our own scripts for the modes and their slopes", "known_error": "In our tests on 14 insulators without moments, half of 62 measured slopes, all under 10 cm⁻¹ per GPa, were met within 0.4, and nine in ten within 1.1."}, "notes": ["A Grüneisen parameter is −d ln ν/d ln V, and a slope is that times the frequency over the bulk modulus, both at zero pressure and 0 K.", "A line whose frequency is imaginary or zero is given no shift.", "In our tests, two codes' Grüneisen parameters differed by up to 0.15 for lines above 170 cm⁻¹, and mostly by up to 0.4 for those from 90 to 150, and none under 90 was compared. For a line near 90 cm⁻¹ that pressure softens fast, they were −5.9 and −4.4.", "Polar modes are taken at their transverse frequencies.", "A negative frequency is an imaginary one.", "Our tests of these vibrations against measurement had no crystal with a partly filled 4f shell in the core.", "The remaining notes are on the crystal's structure and ground state.", "Tm is calculated as trivalent, with its 4f electrons held in the core, so their moment and levels are left out. Its PAW file is pslibrary's, regenerated with an added f projector that was set by agreement with VASP.", "Tm's empty 4f level may really lie below the conduction band, and narrow the gap.", "The gap in r²SCAN is usually too narrow, unless a real 4f level lies inside it."], "caution": "Some of these results are doubtful; see the notes after them.", "structure": {"cell": {"a": 8.396}, "sites": [["Ba", "8c", 0.25, 0.25, 0.25], ["Tm", "4a", 0, 0, 0], ["Nb", "4b", 0.5, 0.5, 0.5], ["O", "24e", 0.2622, 0, 0]], "relaxed_in": "r²SCAN", "starting_structure": "a calculated one from the Materials Project"}, "values": {"highest_mode_slope_cm-1_per_GPa": null, "highest_mode_gruneisen_parameter": null, "least_gruneisen_parameter_of_modes_from_50_cm-1": null, "modes": [{"frequency_cm-1": -38, "symmetry": "T1g", "allowed_in": "neither Raman nor infrared", "gruneisen_parameter": null, "slope_cm-1_per_GPa": null, "kinetic_energy_and_motion": "O 100%"}, {"frequency_cm-1": 99, "symmetry": "T2g", "allowed_in": "Raman", "gruneisen_parameter": null, "slope_cm-1_per_GPa": null, "kinetic_energy_and_motion": "Ba 99%"}, {"frequency_cm-1": 101, "symmetry": "T1u", "allowed_in": "infrared", "gruneisen_parameter": null, "slope_cm-1_per_GPa": null, "kinetic_energy_and_motion": "Ba 53%, O 29%"}, {"frequency_cm-1": 171, "symmetry": "T1u", "allowed_in": "infrared", "gruneisen_parameter": null, "slope_cm-1_per_GPa": null, "kinetic_energy_and_motion": "Tm 53%, O 44%"}, {"frequency_cm-1": 194, "symmetry": "T2u", "allowed_in": "neither Raman nor infrared", "gruneisen_parameter": null, "slope_cm-1_per_GPa": null, "kinetic_energy_and_motion": "O 100%"}, {"frequency_cm-1": 293, "symmetry": "T1u", "allowed_in": "infrared", "gruneisen_parameter": null, "slope_cm-1_per_GPa": null, "kinetic_energy_and_motion": "Nb 76%"}, {"frequency_cm-1": 381, "symmetry": "T2g", "allowed_in": "Raman", "gruneisen_parameter": null, "slope_cm-1_per_GPa": null, "kinetic_energy_and_motion": "O 99%"}, {"frequency_cm-1": 521, "symmetry": "T1u", "allowed_in": "infrared", "gruneisen_parameter": null, "slope_cm-1_per_GPa": null, "kinetic_energy_and_motion": "O 98%; stretches Nb–O"}, {"frequency_cm-1": 553, "symmetry": "Eg", "allowed_in": "Raman", "gruneisen_parameter": null, "slope_cm-1_per_GPa": null, "kinetic_energy_and_motion": "O 100%; stretches Nb–O"}, {"frequency_cm-1": 810, "symmetry": "A1g", "allowed_in": "Raman", "gruneisen_parameter": null, "slope_cm-1_per_GPa": null, "kinetic_energy_and_motion": "O 100%; stretches Nb–O"}], "bulk_modulus_GPa": 155}, "ground_state": {"method": "r²SCAN", "program": "our DFT code", "energy_above_hull_meV_per_atom": 0, "magnetic_order_without_4f_moments": "none"}, "repeats": [{"of": "the vibrations' shifts with pressure", "report": ["Where the record gives no value, any figure that this repeat has for it isn't a value either.", "There is no shift to repeat."]}], "notes_on_the_results": {"notes": ["An imaginary frequency means that in r²SCAN the crystal would distort along that vibration. Moving the atoms along the vibration at 38i cm⁻¹ would lower the space group to I4/m, R-3 or C2/m, or further, depending on how its components are combined.", "No shift counts as a value, since the structure is unstable as calculated.", "Its harmonic spectrum, by frozen waves, has a mode of 39i cm⁻¹ at Γ, so the crystal may distort at 0 K, and all of this is for the undistorted structure."]}, "run_times": {"this_property": ["Our DFT code, r²SCAN relaxation in a fixed cell, 3 runs (10 atoms, 7×7×7 k-mesh): from 10 s (1 step) to 17 s (3 steps) on 4 vCPUs (AMD EPYC), summing to 43 s.", "Our DFT code, r²SCAN DFPT Γ-point phonons with their ground state, 3 runs (10 atoms, 4×4×4 k-mesh): 2.9 to 3.2 min each on 4 vCPUs (Intel Xeon), summing to 9.0 min.", "Together these used 39 vCPU-minutes."]}}